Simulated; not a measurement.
{"formula": "Li3FeV(PO4)2(OH)2", "space_group": "P1", "property": "Bader charges", "method": {"name": "r²SCAN+U (U = 2.5 eV on Fe and 1 eV on V), with Bader's analysis of the density", "program": "our DFT code", "known_error": "In our tests on over 100 crystals, our DFT code's and VASP's mean charges of an element differed by 0.01 e in the median, and by about 0.3 e at most, in perchlorates, where our DFT code's match a calculation with all the electrons."}, "notes": ["Sites are numbered by element in the order of the structure's list, and are given only where an element's atoms differ by 0.05 e or more.", "A Bader charge is not an oxidation state: in a salt it's usually smaller, and in an alloy it also counts how the atoms share the space.", "Our own script averages the atoms' charges, and gives any maximum of the density on a bond between two like atoms of a non-metal or metalloid to those atoms.", "The remaining notes are on the crystal's structure and ground state.", "In our tests on oxides, the gap in r²SCAN with a U missed measured ones by 0.5 eV on average, and was about as often too wide as too narrow.", "r²SCAN+U can choose the wrong magnetic order, or give one to a crystal that really has none."], "structure": {"cell": {"a": 5.183, "b": 5.38, "c": 7.464, "alpha": 106.89, "beta": 109.01, "gamma": 95.69}, "sites": [["Li", "1a", 0, 0, 0], ["Li", "1a", 0.2231, 0.2331, 0.8169], ["Li", "1a", 0.5335, 0.8109, 0.5297], ["Fe", "1a", 0.7374, 0.3953, 0.669], ["V", "1a", 0.7358, 0.3924, 0.1778], ["H", "1a", 0.0757, 0.4777, 0.0415], ["H", "1a", 0.3858, 0.3504, 0.3309], ["P", "1a", 0.059, 0.012, 0.431], ["P", "1a", 0.4143, 0.7538, 0.8963], ["O", "1a", -0.0029, 0.1571, 0.2746], ["O", "1a", 0.0519, 0.7204, 0.3248], ["O", "1a", 0.1283, 0.6225, 0.734], ["O", "1a", 0.3564, 0.1309, 0.5927], ["O", "1a", 0.4049, 0.0445, 0.0081], ["O", "1a", 0.4733, 0.5868, 0.0378], ["O", "1a", 0.5757, 0.4543, 0.3859], ["O", "1a", 0.6459, 0.7586, 0.8088], ["O", "1a", 0.8574, 0.0463, 0.544], ["O", "1a", 0.9115, 0.3343, 0.9642]], "relaxed_in": "r²SCAN+U (U = 2.5 eV on Fe and 1 eV on V)", "starting_structure": "a calculated one from the Alexandria database"}, "values": {"mean_charges_e": {"Li": 0.91, "Fe": 1.53, "V": 2.03, "H": 0.59, "P": 3.88, "O": -1.52}, "charges_of_unlike_sites_e": {"O1": -1.56, "O2": -1.54, "O3": -1.58, "O4": -1.6, "O5": -1.59, "O6": -1.55, "O7": -1.28, "O8": -1.6, "O9": -1.59, "O10": -1.32}, "mean_basin_volumes_Å3": {"Li": 3.1, "Fe": 9.4, "V": 8.2, "H": 2.0, "P": 2.8, "O": 14.7}}, "ground_state": {"method": "r²SCAN+U", "program": "our DFT code", "energy_above_hull_meV_per_atom": 38, "magnetic_order": "antiferromagnetic"}, "run_times": {"this_property": ["Our DFT code, r²SCAN+U single point with Bader charges (38 atoms, 120 k-points, spin-polarised): 2.4 min on 16 vCPUs (AMD EPYC)."]}}